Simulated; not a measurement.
{"material": "amorphous Si₀.₆Ca₀.₄O₁.₆ on GaP", "family": "amorphous insulators on silicon, germanium and other cubic channels", "design": {"channel": "GaP", "host": "Si", "guest": "Ca", "share": 0.4, "nitrogen": 0}, "what": "one periodic stack of amorphous Si₀.₆Ca₀.₄O₁.₆ and GaP(001), with two interfaces", "formula": "Ca20Ga48O92P40Si30", "method": "A stack is periodic, with two abrupt interfaces on GaP(001), and has no native oxide, interlayer, hydrogen or fixed charge. Both of the channel's faces end in Ga. The insulator has just enough extra anions to take the electrons of the faces' cut bonds. The insulator was melted and quenched between the faces by the learned potential PET-MAD, with every mass set to 25 u, under restraints that keep the channel whole, its back bonds free of anions, the anions apart and the film unpolarised. Then r²SCAN relaxed it for up to about eight steps at one k-point, with the channel's inner planes held, and lined up the two sides by the potentials at their atoms. The insulator's edges are medians over 6 cells of the glass alone, which PET-MAD quenched and r²SCAN relaxed. They are from PBE0 with 1/ε∞ of exact exchange, in one snapshot of PET-MAD's zero-point and 300 K vibrations. The channel's edges are HSE06's at r²SCAN's lattice, with the valence edge raised as spin–orbit coupling raises r²SCAN's. The code is our DFT code, but for the channel's lattice and spin–orbit shift and the glass's ε∞, which are VASP's.", "check_against_measurements": {"summary": "This method failed its check, against internal photoemission from one group on 12 channels and photoemission from seven groups on silicon. Between channels, a change in the insulator's conduction edge over the channel's valence edge was 0.68 eV off (root mean square), where 0.5 was allowed and predicting no change gives 0.70. A change of insulator was 0.69 eV off for electrons, against 0.64, and 0.87 for holes, against 0.92. Without silica, both were about twice as far off as predicting no change. Against internal photoemission, the conduction edges of insulators other than silica lay 0.5 eV too low on silicon, on average, and 0.5 eV too high on germanium. Barriers for holes were 0.7 eV too high on average, and Al₂O₃'s and HfO₂'s on silicon 0.9 to 2.3 eV too high. Nine of the alloy channels weren't compared, SiGe among them. The channel's gap, which the barrier for electrons subtracts, is unchecked, as are the density, the permittivity and the bonds.", "properties": {}}, "caveats": ["The potential feels no long-range field, and it sets where the ions near the interface end up, and so the interface's dipole. Melting eight pairs again in r²SCAN moved their mean barriers by up to 0.7 eV, and the standard errors leave that out.", "A stack has a gap if r²SCAN gives it over 0.3 eV at its one k-point. The others are averaged in, and the mean is unsound if they are the majority.", "By our own rule, a cell is partly crystallised if its cations' strongest Bragg peak is over half a perfect crystal's. Glassy ones have 0.15 to 0.4 of it, and some lie between.", "The hybrid's gaps of these glasses can miss those of real films by about 2 eV either way. Silica's is 9.9 eV against a measured 8.9 (Afanas'ev and Stesmans, 2000)."], "this_stack": {"electron_barrier_ev": 2.162, "hole_barrier_ev": 3.486, "r2scan_gap_at_one_k_point_ev": 2.187}, "mean_of_all_stacks": {"electron_barrier_ev": 2.4, "hole_barrier_ev": 3.248, "percent_with_a_gap": 100.0}, "partly_crystallised": false, "strongest_bragg_peak_of_the_cations": 0.199, "mean_atom_of_the_channel_faces": {"bonds_to_insulator_anions": 1.938, "bonds_to_insulator_cations": 0.125, "bonds_along_the_face": 0.0, "share_with_under_four_bonds": 0.062}, "largest_force_left_ev_angstrom": 0.055, "quench_ps": 13.8, "structure_from_learned_potential": {"lattice_angstrom": [[10.9, 0.0, 0.0], [0.0, 10.9, 0.0], [0.0, 0.0, 33.539]], "sites_fractional": [["Ga", 0.0341, 0.0298, 0.4096], ["Ga", 0.2394, 0.2373, 0.4003], ["Ga", 0.0298, 0.4997, 0.4026], ["Ga", 0.2117, 0.7207, 0.3859], ["Ga", 0.5138, 0.0228, 0.4131], ["Ga", 0.7375, 0.2613, 0.4078], ["Ga", 0.4407, 0.4531, 0.4091], ["Ga", 0.7403, 0.7321, 0.4135], ["P", 0.1313, 0.3715, 0.3588], ["P", 0.3803, 0.1153, 0.3654], ["P", 0.1177, 0.8868, 0.3608], ["P", 0.3785, 0.6163, 0.3642], ["P", 0.6113, 0.3815, 0.3682], ["P", 0.8766, 0.1325, 0.3708], ["P", 0.6279, 0.8764, 0.3729], ["P", 0.8733, 0.6187, 0.3699], ["Ga", 0.9956, 0.2482, 0.3247], ["Ga", 0.2548, 0.9997, 0.3233], ["Ga", 0.9908, 0.7466, 0.3253], ["Ga", 0.252, 0.4991, 0.3215], ["Ga", 0.5003, 0.2473, 0.3258], ["Ga", 0.7512, 0.002, 0.3288], ["Ga", 0.5053, 0.7545, 0.3271], ["Ga", 0.7471, 0.5008, 0.3269], ["P", 0.125, 0.125, 0.2844], ["P", 0.375, 0.375, 0.2844], ["P", 0.125, 0.625, 0.2844], ["P", 0.375, 0.875, 0.2844], ["P", 0.625, 0.125, 0.2844], ["P", 0.875, 0.375, 0.2844], ["P", 0.625, 0.625, 0.2844], ["P", 0.875, 0.875, 0.2844], ["Ga", 0.0, 0.0, 0.2437], ["Ga", 0.25, 0.25, 0.2437], ["Ga", 0.0, 0.5, 0.2437], ["Ga", 0.25, 0.75, 0.2437], ["Ga", 0.5, 0.0, 0.2437], ["Ga", 0.75, 0.25, 0.2437], ["Ga", 0.5, 0.5, 0.2437], ["Ga", 0.75, 0.75, 0.2437], ["P", 0.125, 0.375, 0.2031], ["P", 0.375, 0.125, 0.2031], ["P", 0.125, 0.875, 0.2031], ["P", 0.375, 0.625, 0.2031], ["P", 0.625, 0.375, 0.2031], ["P", 0.875, 0.125, 0.2031], ["P", 0.625, 0.875, 0.2031], ["P", 0.875, 0.625, 0.2031], ["Ga", 0.0, 0.25, 0.1625], ["Ga", 0.25, 0.0, 0.1625], ["Ga", 0.0, 0.75, 0.1625], ["Ga", 0.25, 0.5, 0.1625], ["Ga", 0.5, 0.25, 0.1625], ["Ga", 0.75, 0.0, 0.1625], ["Ga", 0.5, 0.75, 0.1625], ["Ga", 0.75, 0.5, 0.1625], ["P", 0.125, 0.125, 0.1219], ["P", 0.375, 0.375, 0.1219], ["P", 0.125, 0.625, 0.1219], ["P", 0.375, 0.875, 0.1219], ["P", 0.625, 0.125, 0.1219], ["P", 0.875, 0.375, 0.1219], ["P", 0.625, 0.625, 0.1219], ["P", 0.875, 0.875, 0.1219], ["Ga", 0.9989, 0.0049, 0.0806], ["Ga", 0.2527, 0.2528, 0.0784], ["Ga", 0.0104, 0.49, 0.0838], ["Ga", 0.2514, 0.7532, 0.0824], ["Ga", 0.4999, 0.0034, 0.079], ["Ga", 0.7501, 0.2435, 0.0795], ["Ga", 0.499, 0.4956, 0.0825], ["Ga", 0.749, 0.754, 0.083], ["P", 0.1229, 0.3768, 0.0374], ["P", 0.3801, 0.1303, 0.035], ["P", 0.1328, 0.8824, 0.0423], ["P", 0.3753, 0.6246, 0.0441], ["P", 0.6138, 0.3657, 0.0407], ["P", 0.8826, 0.1311, 0.0369], ["P", 0.6361, 0.8818, 0.0394], ["P", 0.8889, 0.6257, 0.0493], ["Ga", 0.0064, 0.2571, 0.9871], ["Ga", 0.2227, 0.0312, 0.9985], ["Ga", 0.0105, 0.746, 0.0079], ["Ga", 0.2359, 0.5243, 0.0011], ["Ga", 0.5102, 0.2378, 0.9866], ["Ga", 0.8024, 0.9659, 0.9995], ["Ga", 0.5209, 0.7332, 0.008], ["Ga", 0.7556, 0.5025, 0.0179], ["Ca", 0.0854, 0.2741, 0.8144], ["O", 0.5777, 0.0981, 0.7073], ["O", 0.8156, 0.8033, 0.7872], ["O", 0.7765, 0.0039, 0.9454], ["O", 0.5386, 0.2668, 0.4994], ["Si", 0.2426, 0.899, 0.9129], ["O", 0.9311, 0.4072, 0.5133], ["O", 0.1335, 0.6233, 0.4211], ["O", 0.0402, 0.5004, 0.7067], ["O", 0.5031, 0.7112, 0.573], ["O", 0.0296, 0.3674, 0.8704], ["Ca", 0.0576, 0.1391, 0.9087], ["Ca", 0.1095, 0.8582, 0.635], ["O", 0.0357, 0.9894, 0.6976], ["O", 0.9242, 0.1215, 0.6422], ["O", 0.4103, 0.4897, 0.5597], ["O", 0.5372, 0.6241, 0.7877], ["O", 0.1742, 0.7682, 0.9149], ["Si", 0.3408, 0.9863, 0.6157], ["O", 0.8679, 0.1397, 0.5584], ["Si", 0.8034, 0.1447, 0.8416], ["O", 0.1487, 0.3463, 0.7555], ["O", 0.7297, 0.1513, 0.8847], ["O", 0.8898, 0.8093, 0.7147], ["O", 0.7125, 0.6042, 0.908], ["O", 0.6149, 0.6365, 0.4329], ["O", 0.1447, 0.6207, 0.6428], ["Si", 0.1025, 0.6462, 0.9267], ["O", 0.014, 0.9036, 0.4433], ["O", 0.3455, 0.3296, 0.4296], ["Ca", 0.0544, 0.1676, 0.5898], ["Si", 0.9299, 0.8457, 0.4774], ["O", 0.0129, 0.817, 0.5807], ["O", 0.6383, 0.4896, 0.5788], ["Si", 0.0677, 0.7303, 0.5477], ["O", 0.9614, 0.6476, 0.9161], ["O", 0.5906, 0.5841, 0.5106], ["O", 0.1176, 0.6363, 0.9769], ["O", 0.8121, 0.0751, 0.7115], ["O", 0.4174, 0.4023, 0.8864], ["O", 0.8966, 0.8355, 0.9816], ["Ca", 0.4838, 0.8296, 0.7705], ["O", 0.4169, 0.2201, 0.9407], ["O", 0.593, 0.2023, 0.6339], ["O", 0.7119, 0.6493, 0.7339], ["Si", 0.5348, 0.5746, 0.5574], ["Ca", 0.5188, 0.8021, 0.636], ["O", 0.6687, 0.8915, 0.7338], ["Ca", 0.7021, 0.4005, 0.5194], ["O", 0.6825, 0.9396, 0.6552], ["O", 0.653, 0.1985, 0.9622], ["O", 0.3167, 0.8398, 0.6268], ["Si", 0.3727, 0.2634, 0.8979], ["O", 0.4106, 0.1675, 0.8623], ["Ca", 0.4092, 0.8646, 0.532], ["O", 0.9484, 0.1314, 0.8439], ["O", 0.6771, 0.4263, 0.7645], ["Si", 0.7598, 0.8816, 0.8241], ["O", 0.2071, 0.0436, 0.6085], ["O", 0.7035, 0.0977, 0.5045], ["Si", 0.6734, 0.5444, 0.9492], ["O", 0.219, 0.1205, 0.8134], ["Ca", 0.5999, 0.1688, 0.7719], ["O", 0.2792, 0.9565, 0.9545], ["Si", 0.9226, 0.3265, 0.4717], ["Si", 0.4143, 0.6156, 0.6946], ["O", 0.0623, 0.3777, 0.9481], ["Si", 0.4964, 0.1587, 0.6676], ["O", 0.4318, 0.7487, 0.4783], ["O", 0.1072, 0.1279, 0.9743], ["O", 0.045, 0.5827, 0.5574], ["O", 0.0153, 0.7466, 0.5016], ["O", 0.8925, 0.9521, 0.5092], ["Ca", 0.3492, 0.3645, 0.5004], ["O", 0.8875, 0.222, 0.9403], ["Si", 0.0298, 0.8605, 0.7253], ["Ca", 0.5398, 0.9896, 0.8691], ["O", 0.3241, 0.483, 0.9568], ["O", 0.2187, 0.745, 0.5415], ["O", 0.5048, 0.5139, 0.7191], ["Si", 0.425, 0.5009, 0.9231], ["Si", 0.793, 0.4028, 0.7955], ["O", 0.4251, 0.2796, 0.6818], ["Si", 0.1373, 0.6071, 0.6892], ["O", 0.5521, 0.4609, 0.9453], ["O", 0.0143, 0.3759, 0.4389], ["Si", 0.1268, 0.3949, 0.9055], ["O", 0.7885, 0.4947, 0.832], ["Ca", 0.3417, 0.3644, 0.7351], ["O", 0.4394, 0.5898, 0.6481], ["Ca", 0.5108, 0.3993, 0.6245], ["Si", 0.0683, 0.449, 0.536], ["Si", 0.9437, 0.1111, 0.689], ["O", 0.4502, 0.7505, 0.7084], ["O", 0.4311, 0.7577, 0.9635], ["O", 0.4176, 0.2513, 0.7864], ["O", 0.6213, 0.8325, 0.8291], ["Si", 0.7732, 0.7822, 0.7418], ["O", 0.7875, 0.4612, 0.9647], ["Si", 0.6896, 0.9975, 0.6983], ["Ca", 0.0611, 0.9526, 0.8284], ["O", 0.7811, 0.3433, 0.4554], ["Ca", 0.8129, 0.8001, 0.9197], ["O", 0.7342, 0.0344, 0.8157], ["O", 0.1722, 0.469, 0.5022], ["O", 0.486, 0.0293, 0.4698], ["O", 0.9854, 0.2457, 0.7079], ["Ca", 0.2894, 0.6323, 0.5963], ["O", 0.1102, 0.7509, 0.704], ["O", 0.6274, 0.1508, 0.431], ["O", 0.223, 0.2799, 0.8968], ["O", 0.3777, 0.8639, 0.8921], ["O", 0.4252, 0.5233, 0.4597], ["O", 0.6014, 0.8292, 0.9095], ["Ca", 0.2311, 0.6492, 0.48], ["O", 0.15, 0.1297, 0.4282], ["O", 0.8085, 0.783, 0.4596], ["O", 0.9198, 0.3879, 0.7692], ["Si", 0.4704, 0.7726, 0.9182], ["O", 0.93, 0.1797, 0.4827], ["O", 0.4503, 0.6313, 0.8992], ["O", 0.6528, 0.6332, 0.9884], ["Ca", 0.7419, 0.0826, 0.608], ["Ca", 0.873, 0.4668, 0.8994], ["O", 0.859, 0.8794, 0.8587], ["O", 0.1618, 0.9838, 0.8848], ["O", 0.1726, 0.5364, 0.9018], ["Si", 0.5839, 0.1417, 0.4793], ["Si", 0.7606, 0.1481, 0.9349], ["O", 0.4484, 0.9869, 0.5827], ["Si", 0.851, 0.0925, 0.5137], ["O", 0.4543, 0.0231, 0.8031], ["O", 0.2749, 0.5674, 0.7086], ["Si", 0.5208, 0.6356, 0.4697], ["Si", 0.3636, 0.1397, 0.8137], ["O", 0.7613, 0.2608, 0.8125], ["O", 0.1071, 0.3439, 0.5662], ["Si", 0.024, 0.3722, 0.7321], ["Ca", 0.6187, 0.6257, 0.8491], ["O", 0.0693, 0.8832, 0.7692], ["Si", 0.6069, 0.5562, 0.7523], ["O", 0.4075, 0.0446, 0.6566]]}, "structure_after_r2scan": {"lattice_angstrom": [[10.9, 0.0, 0.0], [0.0, 10.9, 0.0], [0.0, 0.0, 33.539]], "sites_fractional": [["Ga", 0.0356, 0.0287, 0.4111], ["Ga", 0.2376, 0.2394, 0.3999], ["Ga", 0.0243, 0.5034, 0.4025], ["Ga", 0.2119, 0.7232, 0.3879], ["Ga", 0.5066, 0.0236, 0.4104], ["Ga", 0.7346, 0.2612, 0.4077], ["Ga", 0.4431, 0.4527, 0.409], ["Ga", 0.7342, 0.7399, 0.4136], ["P", 0.1285, 0.375, 0.3593], ["P", 0.3762, 0.1182, 0.3638], ["P", 0.1167, 0.8871, 0.3615], ["P", 0.3778, 0.6178, 0.3652], ["P", 0.6114, 0.3828, 0.3677], ["P", 0.8763, 0.1318, 0.372], ["P", 0.6234, 0.8783, 0.3716], ["P", 0.8694, 0.6234, 0.3705], ["Ga", 0.995, 0.2476, 0.3252], ["Ga", 0.2528, 0.9987, 0.3229], ["Ga", 0.991, 0.7466, 0.3257], ["Ga", 0.2522, 0.5004, 0.3221], ["Ga", 0.5005, 0.2484, 0.3253], ["Ga", 0.7515, 0.0027, 0.3288], ["Ga", 0.504, 0.7537, 0.3268], ["Ga", 0.7475, 0.502, 0.3269], ["P", 0.125, 0.125, 0.2844], ["P", 0.375, 0.375, 0.2844], ["P", 0.125, 0.625, 0.2844], ["P", 0.375, 0.875, 0.2844], ["P", 0.625, 0.125, 0.2844], ["P", 0.875, 0.375, 0.2844], ["P", 0.625, 0.625, 0.2844], ["P", 0.875, 0.875, 0.2844], ["Ga", 0.0, 0.0, 0.2437], ["Ga", 0.25, 0.25, 0.2437], ["Ga", 0.0, 0.5, 0.2437], ["Ga", 0.25, 0.75, 0.2437], ["Ga", 0.5, 0.0, 0.2437], ["Ga", 0.75, 0.25, 0.2437], ["Ga", 0.5, 0.5, 0.2437], ["Ga", 0.75, 0.75, 0.2437], ["P", 0.125, 0.375, 0.2031], ["P", 0.375, 0.125, 0.2031], ["P", 0.125, 0.875, 0.2031], ["P", 0.375, 0.625, 0.2031], ["P", 0.625, 0.375, 0.2031], ["P", 0.875, 0.125, 0.2031], ["P", 0.625, 0.875, 0.2031], ["P", 0.875, 0.625, 0.2031], ["Ga", 0.0, 0.25, 0.1625], ["Ga", 0.25, 0.0, 0.1625], ["Ga", 0.0, 0.75, 0.1625], ["Ga", 0.25, 0.5, 0.1625], ["Ga", 0.5, 0.25, 0.1625], ["Ga", 0.75, 0.0, 0.1625], ["Ga", 0.5, 0.75, 0.1625], ["Ga", 0.75, 0.5, 0.1625], ["P", 0.125, 0.125, 0.1219], ["P", 0.375, 0.375, 0.1219], ["P", 0.125, 0.625, 0.1219], ["P", 0.375, 0.875, 0.1219], ["P", 0.625, 0.125, 0.1219], ["P", 0.875, 0.375, 0.1219], ["P", 0.625, 0.625, 0.1219], ["P", 0.875, 0.875, 0.1219], ["Ga", 0.9964, 0.0059, 0.0808], ["Ga", 0.2568, 0.2492, 0.0794], ["Ga", 0.0062, 0.4939, 0.0838], ["Ga", 0.2493, 0.754, 0.0834], ["Ga", 0.5019, 0.0013, 0.0782], ["Ga", 0.7464, 0.2462, 0.0791], ["Ga", 0.4998, 0.4935, 0.0816], ["Ga", 0.747, 0.7556, 0.0819], ["P", 0.137, 0.3874, 0.0399], ["P", 0.3748, 0.1229, 0.0341], ["P", 0.1247, 0.8768, 0.0432], ["P", 0.3775, 0.6308, 0.0452], ["P", 0.6065, 0.3581, 0.0379], ["P", 0.883, 0.1373, 0.0357], ["P", 0.64, 0.8861, 0.0361], ["P", 0.8807, 0.6223, 0.0474], ["Ga", 0.0335, 0.2605, 0.9966], ["Ga", 0.2151, 0.0192, 0.9993], ["Ga", 0.0012, 0.7447, 0.0069], ["Ga", 0.242, 0.5373, 0.0013], ["Ga", 0.4967, 0.2221, 0.9826], ["Ga", 0.8088, 0.9757, 0.9943], ["Ga", 0.5178, 0.7375, 0.0063], ["Ga", 0.7466, 0.4985, 0.0157], ["Ca", 0.0648, 0.2601, 0.816], ["O", 0.5478, 0.0804, 0.7044], ["O", 0.7726, 0.7662, 0.7835], ["O", 0.8095, 0.0185, 0.9389], ["O", 0.5396, 0.2585, 0.5002], ["Si", 0.2184, 0.8881, 0.913], ["O", 0.9229, 0.4056, 0.5133], ["O", 0.1312, 0.6233, 0.4217], ["O", 0.0086, 0.4825, 0.7055], ["O", 0.4866, 0.7076, 0.5754], ["O", 0.0153, 0.3757, 0.8674], ["Ca", 0.0085, 0.1258, 0.9149], ["Ca", 0.0842, 0.8429, 0.6368], ["O", 0.003, 0.9711, 0.6971], ["O", 0.8934, 0.1062, 0.6415], ["O", 0.3941, 0.4889, 0.5577], ["O", 0.5169, 0.6129, 0.7856], ["O", 0.1558, 0.7535, 0.9114], ["Si", 0.3006, 0.984, 0.6118], ["O", 0.8396, 0.1493, 0.5567], ["Si", 0.7762, 0.1199, 0.8356], ["O", 0.1162, 0.3282, 0.755], ["O", 0.6866, 0.1015, 0.8755], ["O", 0.8558, 0.7891, 0.7112], ["O", 0.6993, 0.6048, 0.9058], ["O", 0.6164, 0.641, 0.4357], ["O", 0.1175, 0.6165, 0.644], ["Si", 0.0866, 0.6342, 0.9276], ["O", 0.0235, 0.9062, 0.447], ["O", 0.3458, 0.3299, 0.4289], ["Ca", 0.0277, 0.1616, 0.5912], ["Si", 0.9253, 0.8528, 0.4779], ["O", 0.004, 0.8074, 0.5799], ["O", 0.6178, 0.482, 0.581], ["Si", 0.0536, 0.7233, 0.5453], ["O", 0.9457, 0.6322, 0.9172], ["O", 0.5855, 0.5845, 0.5134], ["O", 0.1101, 0.6336, 0.9774], ["O", 0.7812, 0.0569, 0.71], ["O", 0.3914, 0.3934, 0.8857], ["O", 0.895, 0.8376, 0.9782], ["Ca", 0.4587, 0.8156, 0.7703], ["O", 0.3926, 0.2119, 0.939], ["O", 0.5687, 0.1909, 0.6319], ["O", 0.6772, 0.6253, 0.7266], ["Si", 0.5202, 0.5722, 0.5588], ["Ca", 0.4821, 0.7902, 0.6398], ["O", 0.6361, 0.8693, 0.7294], ["Ca", 0.6953, 0.396, 0.5226], ["O", 0.6537, 0.9273, 0.6519], ["O", 0.6242, 0.153, 0.9553], ["O", 0.2905, 0.833, 0.6182], ["Si", 0.3464, 0.2533, 0.8962], ["O", 0.3844, 0.1588, 0.86], ["Ca", 0.3819, 0.8565, 0.5328], ["O", 0.9213, 0.1194, 0.8415], ["O", 0.6445, 0.4071, 0.7621], ["Si", 0.7358, 0.8624, 0.819], ["O", 0.1645, 0.0361, 0.6183], ["O", 0.6983, 0.0792, 0.4984], ["Si", 0.6633, 0.5408, 0.9467], ["O", 0.1936, 0.1002, 0.812], ["Ca", 0.5698, 0.1556, 0.7686], ["O", 0.2574, 0.936, 0.9556], ["Si", 0.9125, 0.3275, 0.4713], ["Si", 0.3785, 0.5971, 0.6945], ["O", 0.0334, 0.3413, 0.9462], ["Si", 0.4705, 0.141, 0.6643], ["O", 0.4234, 0.742, 0.4795], ["O", 0.0986, 0.1194, 0.9769], ["O", 0.0408, 0.5755, 0.5567], ["O", 0.9884, 0.7376, 0.5014], ["O", 0.8979, 0.9576, 0.5118], ["Ca", 0.3488, 0.3513, 0.499], ["O", 0.8247, 0.2462, 0.9137], ["Si", 0.9911, 0.8441, 0.7255], ["Ca", 0.5118, 0.978, 0.8673], ["O", 0.3279, 0.4768, 0.9596], ["O", 0.203, 0.7369, 0.5372], ["O", 0.4676, 0.4948, 0.7189], ["Si", 0.415, 0.4912, 0.9219], ["Si", 0.7596, 0.383, 0.7937], ["O", 0.3922, 0.2575, 0.6784], ["Si", 0.1048, 0.5925, 0.6901], ["O", 0.5491, 0.4489, 0.9389], ["O", 0.0008, 0.3787, 0.4379], ["Si", 0.1035, 0.3796, 0.9055], ["O", 0.7546, 0.4751, 0.8299], ["Ca", 0.3065, 0.3411, 0.732], ["O", 0.4031, 0.5737, 0.6478], ["Ca", 0.4829, 0.3865, 0.6226], ["Si", 0.0595, 0.439, 0.5367], ["Si", 0.9132, 0.0938, 0.6882], ["O", 0.4129, 0.7333, 0.708], ["O", 0.4168, 0.7506, 0.9637], ["O", 0.3864, 0.2363, 0.7837], ["O", 0.5953, 0.8239, 0.828], ["Si", 0.7378, 0.757, 0.7373], ["O", 0.7777, 0.4598, 0.9629], ["Si", 0.66, 0.9802, 0.6958], ["Ca", 0.0382, 0.9435, 0.8295], ["O", 0.7698, 0.3424, 0.4564], ["Ca", 0.8028, 0.7924, 0.9167], ["O", 0.7248, 0.0114, 0.805], ["O", 0.1665, 0.4497, 0.5036], ["O", 0.4756, 0.03, 0.4663], ["O", 0.9543, 0.2278, 0.7072], ["Ca", 0.26, 0.6205, 0.5945], ["O", 0.0792, 0.7338, 0.7079], ["O", 0.6177, 0.1537, 0.4284], ["O", 0.1968, 0.2644, 0.895], ["O", 0.3553, 0.8551, 0.8921], ["O", 0.4298, 0.5169, 0.4606], ["O", 0.5828, 0.829, 0.9102], ["Ca", 0.2332, 0.6286, 0.4801], ["O", 0.1488, 0.1335, 0.4285], ["O", 0.7997, 0.8134, 0.4566], ["O", 0.8863, 0.3725, 0.7675], ["Si", 0.4528, 0.767, 0.9182], ["O", 0.9223, 0.1806, 0.4822], ["O", 0.4357, 0.6247, 0.8988], ["O", 0.6392, 0.6272, 0.9862], ["Ca", 0.7189, 0.075, 0.606], ["Ca", 0.8468, 0.4482, 0.8954], ["O", 0.8375, 0.8583, 0.853], ["O", 0.1309, 0.9773, 0.8883], ["O", 0.1599, 0.517, 0.9084], ["Si", 0.5779, 0.1363, 0.4767], ["Si", 0.732, 0.1395, 0.9233], ["O", 0.3727, 0.0169, 0.5718], ["Si", 0.8405, 0.0932, 0.5124], ["O", 0.4304, 0.0111, 0.8014], ["O", 0.2407, 0.5479, 0.7089], ["Si", 0.5193, 0.634, 0.4715], ["Si", 0.3373, 0.1256, 0.8122], ["O", 0.7285, 0.2404, 0.8094], ["O", 0.0876, 0.3379, 0.5695], ["Si", 0.9917, 0.3548, 0.7316], ["Ca", 0.6004, 0.6158, 0.8472], ["O", 0.0143, 0.8731, 0.7703], ["Si", 0.576, 0.5375, 0.7498], ["O", 0.3928, 0.0212, 0.6503]]}, "definitions": "The barrier for holes is the channel's valence edge less the insulator's, and that for electrons is the insulator's conduction edge less the channel's. By our own rule, the glass's valence edge passes over one filled level for every 20 anions, which in oxides usually puts it 0.2 to 0.7 eV under the highest, and with nitrogen can put it further. Its conduction edge passes over up to as many empty levels that are spread over fewer than ten atoms.", "run_times": ["r²SCAN and HSE06 on the channel's crystal in our DFT code (8 atoms): 15 s on 16 vCPUs (AMD EPYC).", "melt, quench and vibrations of the glass with PET-MAD, 6 runs (117 atoms): 1,856 to 2,880 s each on 4 vCPUs (AMD EPYC).", "r²SCAN relaxation of the glass in our DFT code, 6 runs (117 atoms): 149 to 402 s each on 16 vCPUs (AMD EPYC).", "levels of the glass in our DFT code, once with HSE06 and twice with dielectric-dependent PBE0, 6 runs (117 atoms): 276 to 575 s each on 16 vCPUs (AMD EPYC).", "melt and quench of the insulator on the channel with PET-MAD, 10 runs (230 atoms): 533 to 1,181 s each on 16 vCPUs (AMD EPYC, Intel Xeon).", "r²SCAN relaxation of the stack in our DFT code, 10 runs (230 atoms): 179 to 466 s each on 16 vCPUs (Intel Xeon)."]}